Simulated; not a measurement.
{"formula": "TiCuGaGe", "space_group": "P4/nmm", "property": "orbital make-up of the electronic states", "method": {"name": "r²SCAN, with Löwdin's projections of the states", "program": "our DFT code", "known_error": "In our tests on 61 crystals, our DFT code and VASP agreed within 0.05 eV on a centre and 1 point on a share nine times in ten, but another choice of orbitals often changes a share by 10 to 60% of itself, and typically moves a centre by 0.1 eV, or by 0.3 for an early metal's d and 0.7 for a metal's p."}, "notes": ["Our DFT code projects the states on free atoms' orbitals, made orthogonal by Löwdin's method, and our own script averages over energy, so counts and shares are approximate.", "A shell's centre is the mean energy of the middle 80% of its filled states, over all its element's atoms, and its marks are the means around their 10% and 90% points. Its count includes its share of the bonds, so a formally empty shell has one too.", "Energies are from the Fermi level, and states are counted down to −12 eV, or −17 for Ti 3d, Ga 4s, Ga 4p, Ge 4s and Ge 4p. A shell may have gaps between its marks, so its centre is a mean and needn't be a level. Weight in a distant band can pull a mark far out, and the centre too.", "Densities of states are of both spins, and are converged to about 5%, except beside narrow peaks and in dips. Those at the Fermi level are averaged over about 0.1 eV, so beside a steep edge they take in its tail.", "The rest of the states lies in shells that aren't named, such as most elements' outer s, or in no orbital, as between the atoms. Most metals' empty p shells aren't projected on, so their neighbours' counts and shares take in part of that weight."], "values": {"filled_shells": {"Ti 3d": {"electrons_per_atom": 3.0, "centre_eV": -1.79, "lower_mark_eV": -5.5, "upper_mark_eV": -0.2}, "Cu 3d": {"electrons_per_atom": 9.7, "centre_eV": -3.57, "lower_mark_eV": -4.7, "upper_mark_eV": -2.3}, "Ga 4s": {"electrons_per_atom": 1.1, "centre_eV": -6.25, "lower_mark_eV": -10.1, "upper_mark_eV": -2.3}, "Ga 4p": {"electrons_per_atom": 2.1, "centre_eV": -3.67, "lower_mark_eV": -9.2, "upper_mark_eV": -0.7}, "Ge 4s": {"electrons_per_atom": 1.4, "centre_eV": -8.96, "lower_mark_eV": -10.9, "upper_mark_eV": -3.4}, "Ge 4p": {"electrons_per_atom": 3.1, "centre_eV": -3.47, "lower_mark_eV": -6.6, "upper_mark_eV": -1.1}}, "states_at_the_fermi_level_per_eV_per_atom": 0.54, "mean_states_per_eV_per_atom_in_ranges_from_the_fermi_level": {"−1.5 to 0 eV": 0.59, "−0.3 to 0 eV": 0.6, "0 to 0.3 eV": 0.53, "0 to 1.5 eV": 0.4}, "shares_at_the_fermi_level_percent": {"Ti 3d": 60, "Ga 4p": 13, "Ge 4p": 7, "Cu 3d": 7, "Ge 4s": 2, "Ga 4s": 2, "the rest": 9}, "states_at_the_fermi_level_per_eV_per_atom_of_its_element": {"Ti 3d": 1.31, "Cu 3d": 0.14, "Ga 4s": 0.033, "Ga 4p": 0.29, "Ge 4s": 0.037, "Ge 4p": 0.15}}, "structure": {"origin_choice": 2, "cell": {"a": 3.693, "c": 8.653}, "sites": [["Ti", "2c", 0.25, 0.25, 0.2505], ["Cu", "2a", 0.75, 0.25, 0], ["Ga", "2b", 0.75, 0.25, 0.5], ["Ge", "2c", 0.25, 0.25, 0.8022]], "relaxed_in": "r²SCAN", "starting_structure": "a calculated one from the Alexandria database"}, "ground_state": {"method": "r²SCAN", "program": "our DFT code", "energy_above_hull_meV_per_atom": 50, "magnetic_order": "none"}, "notes_on_the_results": {"notes": ["Within 1.5 eV of the Fermi level the density of states, per eV and atom and averaged over about 0.1 eV, is highest (0.94) at −1.25 eV. It stays above half of that from −2.18 to −0.83 eV, which reaches beyond those 1.5 eV. Within 1.5 eV of the Fermi level it is lowest (0.22) at +1.25 eV."]}, "run_times": {"this_property": ["Our DFT code, r²SCAN single point with density of states (8 atoms, 400 k-points, 2,592-point k-mesh for the density of states): 15 s on 16 vCPUs (Intel Xeon)."]}}